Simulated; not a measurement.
{"formula": "Hf2NbSe6", "space_group": "C2/m", "property": "plasma frequency and Fermi velocity", "method": {"name": "r²SCAN+rVV10", "program": "The DFT code and BoltzTraP2 26.3.1", "known_error": "In our tests on 28 metals, its plasma frequencies missed the measured ones by 13% in the median and were mostly too high, most of all in the magnets Fe and FeSn, at 1.7 and 2.6 times the measured."}, "notes": ["BoltzTraP2 interpolated the bands from 392 irreducible k-points. The sums over the Fermi surface are at 300 K, without spin–orbit coupling. The plasma frequency is Drude's, unscreened. All electrons are taken to have one mean free path λ, which isn't calculated. Correlations that make electrons heavier are left out.", "These are the figures of the magnetic order that is given, and can change much with that order."], "caution": "The crystal's structure or ground state is in some doubt; see the notes after the results.", "values": {"plasma_frequency_eV": 2.12, "rms_fermi_velocity_1e5_m_per_s": 3.42, "resistivity_times_mean_free_path_1e-16_ohm_m2": 41.9, "lowest_plasma_frequency_eV": 0.68, "highest_plasma_frequency_eV": 3.15, "resistivity_times_mean_free_path_along_best_axis_1e-16_ohm_m2": 22.4, "resistivity_times_mean_free_path_along_worst_axis_1e-16_ohm_m2": 262}, "structure": {"cell": {"a": 16.506, "b": 3.657, "c": 7.672, "beta": 106.51}, "sites": [["Hf", "4i", 0.3352, 0, 0.6693], ["Nb", "2a", 0, 0, 0], ["Se", "4i", 0.1648, 0, 0.0788], ["Se", "4i", 0.1661, 0, 0.5821], ["Se", "4i", 0.5025, 0, 0.7558]], "relaxed_in": "r²SCAN+rVV10", "starting_structure": "a calculated one from the Alexandria database"}, "ground_state": {"method": "r²SCAN+rVV10", "program": "dft", "energy_above_hull_meV_per_atom": 59, "magnetic_order": "antiferromagnetic", "kind_of_order_is_decided_in_this_method": false}, "notes_on_the_results": {"notes": ["The plasma frequency is 3.15 eV along b, 1.78 at 16° from [101] and 0.68 at 25° from [10−1], with a root mean square of 2.12. On their own k-mesh, these sums have 0.36 states per eV and atom at the Fermi level.", "The resistivity times λ is 22.4 × 10⁻¹⁶ Ω m² along b, 43.2 at 17° from [101] and 262 at 25° from [10−1], with a harmonic mean of 41.9.", "The remaining notes are on the crystal's structure and ground state.", "The magnetic order is undecided, since the lowest states are too close to rank with confidence. DFT often gives a metal weak moments that the real one lacks, so this one's may not be real."]}, "run_times": {"this_property": ["r²SCAN+rVV10 single point with band energies, 5 runs (18 atoms, 240 k-points, spin-polarised): from 1.8 min (bands at 64 k-points) to 2.8 min (bands at 320 k-points) on 16 vCPUs, summing to 11 min.", "BoltzTraP2, band interpolation and Boltzmann transport, 3 runs (18 atoms, 10 bands): from 2 s (64 irreducible k-points) to 3 s (392 irreducible k-points) on 4 vCPUs (AMD EPYC), summing to 8 s.", "Together these used 3.0 vCPU-hours."]}}